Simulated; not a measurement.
{"formula": "Ti2N", "space_group": "P4_2/mnm", "property": "relaxed structure and formation energy", "method": {"name": "r²SCAN", "program": "dft", "known_error": "On compounds other than oxides and halides in our tests, it missed measured formation enthalpies by 0.06 eV per atom and volumes by 1.6% on average."}, "notes": ["A learned potential took the relaxation's first steps, and DFT finished it. No distortion of lower symmetry was looked for, except any that an order of spins or orbitals brings, so the crystal may be unstable against one.", "The hull is built from a list of measured and predicted phases of these elements, in the same method. Most of those were relaxed by a learned potential and then loosely by DFT, which in a few left the potential's cell as it was.", "In our tests the cohesive energies of 22 transition metals missed by 0.4 eV per atom on average, and a compound carries its elements' errors in proportion.", "The states at the Fermi level are averaged over about 0.1 eV.", "The formation energy is relative to ω-Ti (lower in r²SCAN than its usual form) and N₂ molecules."], "values": {"formation_energy_eV_per_atom": -1.458, "energy_above_hull_meV_per_atom": 0, "cohesive_energy_eV_per_atom": 6.18, "band_gap_eV": 0.0, "states_at_fermi_level_per_eV_per_atom": 0.45, "unenhanced_sommerfeld_coefficient_mJ_per_K2_per_mol_of_atoms": 1.07, "density_g_per_cm3": 4.95, "volume_Å3_per_atom": 12.27, "magnetic_order": "none", "dimensions_of_bonding": 3, "is_polar": false, "nearest_neighbours_Å": {"Ti–N": 2.07}, "neighbours": {"Ti": "3 N at 2.07 Å and 11 Ti (1 at 2.84, 8 at 2.93 and 2 at 3.02 Å)", "N": "6 Ti at 2.07 Å [NTi₆ octahedron, angles 86 to 94°]"}, "lowest_mixture_of_other_formulas": [{"formula": "Ti5N2", "space_group": "C2/c", "share_of_atoms": 0.583, "formation_energy_eV_per_atom": -1.22, "structure_is_from": "Alexandria"}, {"formula": "Ti3N2", "space_group": "R-3m", "share_of_atoms": 0.417, "formation_energy_eV_per_atom": -1.665, "structure_is_by_analogy": true}], "energy_above_that_mixture_meV_per_atom": -52}, "measured": ["Measured at an unlisted temperature: a = 4.945 Å and c = 3.034 Å (Acta Chemica Scandinavica, 1962; COD 1100031). The relaxed volume is 0.8% smaller. In the measured cell, the relaxed fractional coordinates put every atom within 0.01 Å of its measured place.", "The measured enthalpy of formation is −1.373 eV per atom, taken here to be of the form with space group P4_2/mnm (quoted by Ivashchenko et al., Physical Review B, 2012).", "A measured enthalpy of formation is usually for about 298 K, and from the elements in their standard states. It includes zero-point motion and the heat that the compound and its elements take up from 0 K, which a calculated formation energy leaves out.", "Measured: density 4.91 g/cm³ (X-ray density).", "Measured: density 4.913 g/cm³ (X-ray density).", "Measured: formation enthalpy -397.4 kJ/mol (handbook value quoted as experimental).", "Measured: formation enthalpy -397.4 kJ/mol, or -1.373 eV/atom (handbook value quoted as experimental).", "Measured: volume 12.37 Å³/atom (diffraction)."], "structure": {"cell": {"a": 4.936, "c": 3.022}, "sites": [["Ti", "4f", 0.2968, 0.2968, 0], ["N", "2a", 0, 0, 0]], "relaxed_in": "r²SCAN", "before_relaxation": {"source": "a measured one from the Crystallography Open Database", "space_group": "P4_2/mnm", "cell": {"a": 4.945, "c": 3.034}, "sites": [["Ti", "4f", 0.296, 0.296, 0], ["N", "2a", 0, 0, 0]]}}, "notes_on_the_results": {"notes": ["Another structure of this formula, a measured one (COD 1100029) in space group I4_1/amd, lies 16 meV per atom above the crystal.", "The relaxed crystal is itself among the listed phases, one from the Materials Project, and the Materials Project or the COD lists a sample in its space group.", "No lower state came from starting with parallel spins."]}, "run_times": {"relaxation_and_ground_state": ["r²SCAN single point, 5 runs (6 atoms): from 3 s (400 k-points, light settings) to 14 s (400 k-points, spin-polarised, light settings) on 4 vCPUs (Intel Xeon), summing to 39 s.", "r²SCAN relaxation (6 atoms, 504 k-points, 6 steps): 60 s on 4 vCPUs (Intel Xeon).", "r²SCAN single point with band energies (6 atoms, 576 k-points, bands at 284 k-points): 10 s on 4 vCPUs (Intel Xeon).", "Together these used 7.3 vCPU-minutes."]}}